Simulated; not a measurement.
{"formula": "VCoPt", "space_group": "Cmcm", "property": "magnetic ground state among collinear orders", "method": {"name": "r²SCAN", "program": "dft", "known_error": "On metals of V to Ni other than oxides and halides in our tests, it told rightly whether a magnet has a net moment or is an antiferromagnet in 82 of 96, made strong magnets' net moments 14% too large on average, and gave moments to 13 of 22 that have no magnetic order. Its competing phases and elements may have used any of our builds. Put on one zero, their energies agreed within 0.13 meV per atom in nine of ten, but about one magnetic run in fifty ended in another state."}, "notes": ["The moments are spins alone, and a site's is that within a sphere whose radius is about 0.4 of its atom's shortest bond.", "The values with spin–orbit coupling rest on a further run, with no atom moved and the spins started along c. All the others leave it out.", "r²SCAN puts the magnetic metals Cr, Fe and Co too low in energy beside many of their compounds, so one that has been made can seem unstable, most of all where that element is among its competing phases.", "Plain r²SCAN's moments in the antiferromagnetic metals that we tested were about right where the measured ones are large, but 1 to 2 μB too high where those are about 2 μB or less. Plain r²SCAN also gives moments, small or large, to many metals that have no magnetic order."], "caution": "Some of these results are doubtful; see the notes after them.", "structure": {"cell": {"a": 3.679, "b": 11.167, "c": 3.848}, "sites": [["V", "4c", 0, 0.0996, 0.25], ["Co", "4c", 0, 0.748, 0.25], ["Pt", "4c", 0, 0.4142, 0.25]], "relaxed_in": "r²SCAN", "starting_structure": "a calculated one from the Alexandria database"}, "values": {"magnetic_order": "antiferromagnetic", "kind_of_order_is_decided_in_this_method": true, "net_moment_μB_per_formula_unit": 0.0, "site_moments_μB": {"V": [1.35, -1.35], "Co": [1.75, -1.75], "Pt": [0.03, -0.03]}, "with_spin_orbit": {"sizes_of_spin_moments_μB": {"V": 1.32, "Co": 1.74}}, "without_it_on_the_same_k_points": {"sizes_of_spin_moments_μB": {"V": 1.35, "Co": 1.75}}, "list_of_orders": [{"order": "the ground state's order (spins opposed in all of the Co–V pairs at 2.45 Å, all at 2.57 Å, all of the V–V pairs at 2.97 Å and none of the Co–V pairs at 3.98 Å)", "energy_meV_per_magnetic_atom": -4.9}, {"order": "Co opposed to V (spins opposed in all of the Co–V pairs at 2.45 Å, all at 2.57 Å, none of the V–V pairs at 2.97 Å and all of the Co–V pairs at 3.98 Å)", "energy_meV_per_magnetic_atom": 0}, {"order": "spins opposed in half of the Co–V pairs at 2.45 Å, all at 2.57 Å, none of the V–V pairs at 2.97 Å and all of the Co–V pairs at 3.98 Å (1.0 μB on V)", "energy_meV_per_magnetic_atom": 27}]}, "ground_state": {"method": "r²SCAN", "program": "dft", "energy_above_hull_meV_per_atom": 117}, "notes_on_the_results": {"notes": ["By their coarse meshes of k-points, the list's energies can be several meV off.", "Spins are opposed in all of the Co–V pairs at 2.48 Å and in all at 2.57 Å. The spins form alternating (010) layers, 1.7 to 2.2 Å apart.", "This is the lowest state found from 20 collinear starts. The list's distances and energies, per V or Co atom, are from rougher runs with fewer k-points, on the structure relaxed from parallel spins. With the two compared states relaxed and with the full k-points, this state lies 7.1 meV per V or Co atom below the state that parallel spins led to. Some spins of a parallel start turned over by themselves, so there is no relaxed parallel state to compare with. The list leaves out further states, from +33 up."]}}